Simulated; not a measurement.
{"formula": "Cu(VO)2(PO4)2", "space_group": "P2_1/c", "property": "magnetic ground state among collinear orders", "method": {"name": "r²SCAN+U (U = 1 eV on V)", "program": "dft", "known_error": "On oxides and halides with a U in our tests, it told rightly whether a magnet has a net moment or is an antiferromagnet in 158 of 184, missed measured ordered moments by 0.3 μB on average, and gave an order to 10 of 11 that really have none. Its competing phases and elements may have used any of our builds. Put on one zero, their energies agreed within 0.13 meV per atom in nine of ten, but about one magnetic run in fifty ended in another state."}, "notes": ["The moments are spins alone, and a site's is that within a sphere whose radius is about 0.4 of its atom's shortest bond.", "A label such as O1 counts that element's sites, in the structure's order."], "caution": "Some of these results are doubtful; see the notes after them.", "structure": {"cell": {"a": 6.293, "b": 7.111, "c": 7.645, "beta": 92.23}, "sites": [["Cu", "2a", 0, 0, 0], ["V", "4e", 0.2517, 0.2173, 0.3206], ["P", "4e", 0.2535, 0.6225, 0.1209], ["O", "4e", 0.0584, 0.741, 0.6234], ["O", "4e", 0.2245, 0.1472, 0.1146], ["O", "4e", 0.2339, 0.0083, 0.7789], ["O", "4e", 0.2483, 0.5126, 0.9502], ["O", "4e", 0.4504, 0.7469, 0.1389]], "relaxed_in": "r²SCAN+U (U = 1 eV on V)", "starting_structure": "a guess, made by putting other elements into another crystal's structure, and relaxing or resizing it with learned potentials"}, "values": {"magnetic_order": "antiferromagnetic", "kind_of_order_is_decided_in_this_method": true, "net_moment_μB_per_formula_unit": 0.0, "site_moments_μB": {"Cu": [0.67, -0.67], "V": [0.75, -0.75], "O1": [0.05, -0.05], "O2": [0.04, -0.04]}, "list_of_orders": [{"order": "the ground state's order (spins opposed in all of the Cu–V pairs at 2.92 Å and half of the V–V pairs at 4.87 Å)", "energy_meV_per_magnetic_atom": -6.1}, {"order": "spins opposed in half of the Cu–V pairs at 2.92 Å and half of the V–V pairs at 4.87 Å", "energy_meV_per_magnetic_atom": -4.0}, {"order": "spins opposed in all of the Cu–V pairs at 2.92 Å and all of the V–V pairs at 4.87 Å", "energy_meV_per_magnetic_atom": -3.9}, {"order": "parallel spins", "energy_meV_per_magnetic_atom": 0}, {"order": "Cu opposed to V (spins opposed in all of the Cu–V pairs at 2.92 Å and none of the V–V pairs at 4.87 Å)", "energy_meV_per_magnetic_atom": 1.1}]}, "ground_state": {"method": "r²SCAN+U", "program": "dft", "energy_above_hull_meV_per_atom": 0}, "notes_on_the_results": {"notes": ["By their coarse meshes of k-points, the list's energies can be several meV off.", "Spins are opposed in all of the Cu–V pairs at 2.93 Å and in none at 3.26 Å.", "This is the lowest state found from 20 collinear starts. The list's distances and energies, per Cu or V atom, are from rougher runs with fewer k-points, on the structure relaxed from parallel spins. With the two compared states relaxed and with the full k-points, this state lies 6.6 meV per Cu or V atom below parallel spins. The list leaves out further states, from −2.3 up.", "The electrons with a U may settle in several states, and this is the lowest that a search found in this cell.", "The crystal has moments on Cu, which has no U, and in our tests on such compounds the gap in r²SCAN+U was typically a third of HSE06's."]}}